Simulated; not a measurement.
{"formula": "Au2SnAs", "space_group": "R-3m", "property": "orbital make-up of the electronic states", "method": {"name": "r²SCAN, with Löwdin's projections of the states", "program": "our DFT code", "known_error": "In our tests on 61 crystals, our DFT code and VASP agreed within 0.05 eV on a centre and 1 point on a share nine times in ten, but another choice of orbitals often changes a share by 10 to 60% of itself, and typically moves a centre by 0.1 eV, or by 0.3 for an early metal's d and 0.7 for a metal's p."}, "notes": ["Our DFT code projects the states on free atoms' orbitals, made orthogonal by Löwdin's method, and our own script averages over energy, so counts and shares are approximate.", "A shell's centre is the mean energy of the middle 80% of its filled states, over all its element's atoms, and its marks are the means around their 10% and 90% points. Its count includes its share of the bonds, so a formally empty shell has one too.", "Energies are from the Fermi level, and states are counted down to −12 eV, or −17 for Sn 5s, Sn 5p, As 4s and As 4p. A shell may have gaps between its marks, so its centre is a mean and needn't be a level. Weight in a distant band can pull a mark far out, and the centre too.", "Densities of states are of both spins, and are converged to about 5%, except beside narrow peaks and in dips. Those at the Fermi level are averaged over about 0.1 eV, so beside a steep edge they take in its tail.", "The rest of the states lies in shells that aren't named, such as most elements' outer s, or in no orbital, as between the atoms. Most metals' empty p shells aren't projected on, so their neighbours' counts and shares take in part of that weight.", "These states are calculated without spin–orbit coupling, which would split Au 5d and Sn 5p."], "structure": {"cell": {"a": 3.924, "c": 19.065}, "sites": [["Au", "6c", 0, 0, 0.2432], ["Sn", "3a", 0, 0, 0], ["As", "3b", 0, 0, 0.5]], "relaxed_in": "r²SCAN", "starting_structure": "a calculated one from the Alexandria database"}, "values": {"filled_shells": {"Au 5d": {"electrons_per_atom": 9.6, "centre_eV": -4.75, "lower_mark_eV": -6.0, "upper_mark_eV": -3.3}, "Sn 5s": {"electrons_per_atom": 1.7, "centre_eV": -7.0, "lower_mark_eV": -9.2, "upper_mark_eV": -1.6}, "Sn 5p": {"electrons_per_atom": 2.4, "centre_eV": -3.53, "lower_mark_eV": -6.9, "upper_mark_eV": -0.5}, "As 4s": {"electrons_per_atom": 1.9, "centre_eV": -10.89, "lower_mark_eV": -12.4, "upper_mark_eV": -3.1}, "As 4p": {"electrons_per_atom": 3.6, "centre_eV": -3.53, "lower_mark_eV": -6.4, "upper_mark_eV": -0.4}}, "states_at_the_fermi_level_per_eV_per_atom": 0.42, "mean_states_per_eV_per_atom_in_ranges_from_the_fermi_level": {"−1.5 to 0 eV": 0.47, "−0.3 to 0 eV": 0.48, "0 to 0.3 eV": 0.39, "0 to 1.5 eV": 0.4}, "shares_at_the_fermi_level_percent": {"As 4p": 45, "Sn 5p": 24, "Au 5d": 15, "Sn 5s": 4, "As 4s": 1, "the rest": 10}, "states_at_the_fermi_level_per_eV_per_atom_of_its_element": {"Au 5d": 0.13, "Sn 5s": 0.071, "Sn 5p": 0.4, "As 4s": 0.015, "As 4p": 0.75}}, "ground_state": {"method": "r²SCAN", "program": "our DFT code", "energy_above_hull_meV_per_atom": 112, "magnetic_order": "none"}, "notes_on_the_results": {"notes": ["Within 1.5 eV of the Fermi level the density of states, per eV and atom and averaged over about 0.1 eV, is highest (0.50) at −0.30 eV. Within 1.5 eV of the Fermi level it is lowest (0.37) at +0.25 eV."]}, "run_times": {"this_property": ["Our DFT code, r²SCAN single point with density of states (4 atoms, 11×11×11 k-mesh, 20×20×20 k-mesh for the density of states): 15 s on 16 vCPUs (Intel Xeon)."]}}